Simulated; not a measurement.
{"formula": "Fe5P6TeO24", "space_group": "P1", "property": "Bader charges", "method": {"name": "r²SCAN+U (U = 2.5 eV on Fe), with Bader's analysis of the density", "program": "our DFT code", "known_error": "In our tests on over 100 crystals, our DFT code's and VASP's mean charges of an element differed by 0.01 e in the median, and by about 0.3 e at most, in perchlorates, where our DFT code's match a calculation with all the electrons."}, "notes": ["Sites are numbered by element in the order of the structure's list, and are given only where an element's atoms differ by 0.05 e or more.", "A Bader charge is not an oxidation state: in a salt it's usually smaller, and in an alloy it also counts how the atoms share the space.", "Our own script averages the atoms' charges, and gives any maximum of the density on a bond between two like atoms of a non-metal or metalloid to those atoms.", "The values leave out spin–orbit coupling.", "The remaining notes are on the crystal's structure and ground state.", "In our tests on oxides, the gap in r²SCAN with a U missed measured ones by 0.5 eV on average, and was about as often too wide as too narrow.", "r²SCAN+U can choose the wrong magnetic order, or give one to a crystal that really has none.", "With a U, an order of the d orbitals can distort a crystal far more than it really does."], "caution": "The crystal's structure or ground state is in some doubt; see the notes after the results.", "values": {"mean_charges_e": {"Fe": 1.88, "P": 3.89, "Te": 2.88, "O": -1.49}, "charges_of_unlike_sites_e": {"Fe1": 1.61, "Fe2": 2.06, "Fe3": 2.07, "Fe4": 1.58, "Fe5": 2.08, "O1": -1.41, "O2": -1.51, "O3": -1.42, "O4": -1.5, "O5": -1.51, "O6": -1.51, "O7": -1.52, "O8": -1.5, "O9": -1.5, "O10": -1.52, "O11": -1.5, "O12": -1.5, "O13": -1.52, "O14": -1.52, "O15": -1.5, "O16": -1.4, "O17": -1.51, "O18": -1.43, "O19": -1.52, "O20": -1.41, "O21": -1.51, "O22": -1.51, "O23": -1.42, "O24": -1.51}, "mean_basin_volumes_Å3": {"Fe": 8.9, "P": 2.8, "Te": 12.2, "O": 15.2}}, "structure": {"cell": {"a": 8.462, "b": 8.513, "c": 8.528, "alpha": 60.98, "beta": 61.19, "gamma": 61.21}, "sites": [["Fe", "1a", 0, 0, 0], ["Fe", "1a", 0.1384, 0.1408, 0.1424], ["Fe", "1a", 0.3497, 0.3486, 0.351], ["Fe", "1a", 0.4951, 0.4947, 0.4972], ["Fe", "1a", 0.6402, 0.6417, 0.6433], ["P", "1a", 0.0507, 0.4445, 0.7428], ["P", "1a", 0.2486, 0.9487, 0.5387], ["P", "1a", 0.4425, 0.7415, 0.0519], ["P", "1a", 0.5354, 0.249, 0.9502], ["P", "1a", 0.7421, 0.0494, 0.4436], ["P", "1a", 0.946, 0.5352, 0.2512], ["Te", "1a", 0.8489, 0.8494, 0.852], ["O", "1a", 0.0354, 0.5969, 0.8068], ["O", "1a", 0.047, 0.2571, 0.9091], ["O", "1a", 0.0786, 0.9389, 0.7399], ["O", "1a", 0.1046, 0.5002, 0.3103], ["O", "1a", 0.1808, 0.9874, 0.385], ["O", "1a", 0.248, 0.4213, 0.5905], ["O", "1a", 0.2529, 0.9059, 0.0512], ["O", "1a", 0.3053, 0.107, 0.5074], ["O", "1a", 0.3828, 0.1803, 0.9856], ["O", "1a", 0.4003, 0.752, 0.5685], ["O", "1a", 0.4203, 0.586, 0.2455], ["O", "1a", 0.5014, 0.3041, 0.1099], ["O", "1a", 0.5106, 0.6765, 0.8879], ["O", "1a", 0.5625, 0.4038, 0.7557], ["O", "1a", 0.5888, 0.245, 0.4204], ["O", "1a", 0.5929, 0.8074, 0.0399], ["O", "1a", 0.6753, 0.8874, 0.5049], ["O", "1a", 0.7382, 0.0806, 0.9397], ["O", "1a", 0.7484, 0.562, 0.4037], ["O", "1a", 0.8061, 0.0317, 0.5976], ["O", "1a", 0.8894, 0.5098, 0.6729], ["O", "1a", 0.9084, 0.0504, 0.2562], ["O", "1a", 0.9374, 0.7372, 0.0828], ["O", "1a", 0.9831, 0.3844, 0.1812]], "relaxed_in": "r²SCAN+U (U = 2.5 eV on Fe)", "starting_structure": "a calculated one from the Materials Project"}, "ground_state": {"method": "r²SCAN+U", "program": "our DFT code", "energy_above_hull_meV_per_atom": 62, "magnetic_order": "ferrimagnetic"}, "notes_on_the_results": {"notes": ["The remaining notes are on the crystal's structure and ground state.", "The crystal's structure is within 0.1 Å of space group R3.", "The crystal's relaxation began in space group R3 with 36 atoms in the primitive cell, and didn't keep that symmetry.", "The ground state's band edges weren't searched for again with spin–orbit coupling, so its gap with that may be too wide."]}, "run_times": {"this_property": ["Our DFT code, r²SCAN+U single point with Bader charges (36 atoms, 108 k-points, spin-polarised): 5.6 min on 16 vCPUs (AMD EPYC)."]}}